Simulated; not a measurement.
{"formula": "RbNaI2", "space_group": "R-3m", "property": "refractive index and optical absorption", "method": {"name": "r²SCAN with spin–orbit coupling, by independent particles, with the shift that would give HSE06's gap without the coupling, and without excitons, local fields or phonons", "program": "dft", "known_error": "In our tests it missed 15 measured gaps of compounds of Tl, Pb or Bi by 0.4 eV on average, mostly too low, and eight refractive indices were 4% too high."}, "notes": ["Each transition is smeared by 0.1 eV, which limits how well an onset is placed.", "The onsets rest on HSE06's gap, which is too narrow in such halides, and leave out excitons, which lower a real edge and so take back part of that error. In our tests on five, that gap lay from 1.5 eV under the measured edge of absorption to 0.3 above it.", "The remaining notes are on the crystal's structure and ground state.", "The gap of a halide in r²SCAN+rVV10 is typically 25 to 35% too narrow, by our tests.", "With spin–orbit coupling a gap in r²SCAN+rVV10 is usually too narrow, so it needn't be nearer the real one than the gap without."], "values": {"refractive_index_at_long_wavelengths": 1.78, "electronic_permittivity": 3.15, "refractive_index_at_589_nm": 1.82, "refractive_index_at_589_nm_by_polarisation": {"across c": 1.82, "along c": 1.83}, "birefringence_at_long_wavelengths": 0.008, "birefringence_at_589_nm": 0.009, "abbe_number": 25, "onset_of_direct_absorption_at_1_per_μm_eV": 4.44, "onset_above_band_gap_eV": 0.02, "onset_of_direct_absorption_at_10_per_μm_eV": 5.61, "direct_absorption_at_589_nm_per_μm": 0, "efficiency_of_an_ideal_solar_cell_0.5_μm_thick_by_direct_absorption_percent": 0.0}, "structure": {"cell": {"a": 4.786, "c": 24.253}, "sites": [["Rb", "3a", 0, 0, 0], ["Na", "3b", 0, 0, 0.5], ["I", "6c", 0, 0, 0.2382]], "relaxed_in": "r²SCAN+rVV10", "starting_structure": "a calculated one from the Alexandria database"}, "ground_state": {"method": "r²SCAN+rVV10", "program": "dft", "energy_above_hull_meV_per_atom": 18, "magnetic_order": "none"}, "notes_on_the_results": {"notes": ["Every transition is moved up by 0.34 eV, which without the coupling would make the least direct gap 4.74 eV, as in HSE06. The coupling narrows r²SCAN's least direct gap by 0.32 eV, to 4.08 eV, which the shift makes 4.42 eV. It narrows r²SCAN's band gap by 0.32 eV, and the same change turns the 4.74 eV in HSE06 into 4.42 eV.", "The polarisations' onsets lie close together: their spread, from where one reaches 1 per μm to where all do, is 0.01 eV.", "Up to 11 eV, the mean ε₂, smoothed by 0.1 eV, has peaks of 5.7 at 6.7 eV and 5.6 at 8.7 eV.", "Without the coupling, by the same functional and shift, absorption would reach 1 per μm at 4.74 eV, which is at its band gap of 4.74 eV; the index at 589 nm would be 1.81; the Abbe number would be 25.8; a film's efficiency would be 0.0%."]}, "run_times": {"this_property": ["r²SCAN single point, 2 runs (4 atoms): 6 s (256 k-points) and 8 s (64 k-points) on 4 vCPUs (Intel Xeon).", "r²SCAN single point with band energies, 2 runs (4 atoms, 64 k-points): 6 s (bands at 48 k-points) and 6 s (bands at 3 k-points) on 4 vCPUs (Intel Xeon).", "HSE06 single point (4 atoms, 32 k-points): 9 s on 16 vCPUs (Intel Xeon).", "r²SCAN+SOC single point with band energies (4 atoms, 64 k-points, with a search for the band edges over many further k-points): 6 s on 16 vCPUs (Intel Xeon).", "r²SCAN+SOC single point with independent-particle optics (4 atoms, 108 k-points, 13,500-point k-mesh for the optics, 108 bands): 3.7 min on 16 vCPUs (Intel Xeon).", "r²SCAN single point with independent-particle optics (4 atoms, 108 k-points, 13,500-point k-mesh for the optics, 54 bands): 37 s on 16 vCPUs (Intel Xeon).", "r²SCAN single point with independent-particle optics (4 atoms, 108 k-points, 54 bands, k·p interpolation between the k-points): 20 s on 4 vCPUs (Intel Xeon).", "Together these used 76 vCPU-minutes."]}}